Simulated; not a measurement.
{"formula": "BaSr2Zn2Ge2", "space_group": "R-3m", "property": "one free layer's structure and bands, and the energy to peel it off the crystal", "method": {"name": "r²SCAN+rVV10", "program": "dft", "known_error": "Layers with moments or a Hubbard U are all but untested against measurement, and in our tests of r²SCAN+rVV10 on others its exfoliation energies lay within the wide scatter of measurements for three crystals and 35% under the one measurement for a fourth, and of gapless layers only graphene has been compared, whose work function it put 0.3 eV too low."}, "notes": ["The layer's values leave out spin–orbit coupling.", "r²SCAN can give a metal moments that the real one lacks, so the layer's may be false, and so may the bands that it has with them.", "The layer was relaxed with about 14 Å of vacuum between its images, keeping its symmetry, and wasn't tested for distortions or unstable vibrations. Its cell is converged to about 0.3% by its stress, with any steps made between relaxations in fixed cells.", "The space group and the ground state are the bulk crystal's, as are the sizes of the errors in the later notes, though their warnings about the method hold for the layer too."], "caution": "Some of these results are doubtful; see the notes after them.", "structure": {"free_layer": {"layer_group_in_its_standard_setting": "p-3m1", "cell": {"a": 4.37, "b": 4.37, "gamma": 120.0}, "columns": ["element", "x", "y", "height_Å"], "atoms": [["Ba", 0.0, 0.0, 0.0], ["Sr", 0.0, 0.0, -4.53], ["Sr", 0.0, 0.0, 4.53], ["Zn", 0.6667, 0.3333, -2.505], ["Zn", 0.3333, 0.6667, 2.505], ["Ge", 0.3333, 0.6667, -2.43], ["Ge", 0.6667, 0.3333, 2.43]], "relaxed_in": "r²SCAN+rVV10"}, "bulk_crystal": {"cell": {"a": 4.354, "c": 38.969}, "sites": [["Ba", "3a", 0, 0, 0], ["Sr", "6c", 0, 0, 0.1182], ["Zn", "6c", 0, 0, 0.3965], ["Ge", "6c", 0, 0, 0.2702]], "relaxed_in": "r²SCAN+rVV10", "starting_structure": "a calculated one from the Alexandria database"}}, "values": {"exfoliation_energy_meV_per_Å2": 53.0, "exfoliation_energy_meV_per_atom": 124, "layer_band_gap_eV": 0.0, "layer_band_overlap_eV": 0.07, "layer_work_function_eV": 3.07, "layer_magnetic_order": "ferromagnetic", "layer_net_moment_μB_per_formula_unit": 1.88, "layer_thickness_between_outermost_nuclei_Å": 9.06, "layer_strain_when_freed_percent": 0.4, "layer_spacing_in_the_crystal_Å": 12.99, "shortest_contact_between_layers_Å": 4.54}, "ground_state": {"method": "r²SCAN+rVV10", "program": "dft", "energy_above_hull_meV_per_atom": 67, "magnetic_order": "ferromagnetic", "kind_of_order_is_decided_in_this_method": false}, "notes_on_the_results": {"notes": ["Those differ slightly, which adds to the error of any difference between the runs, and can by itself fail a check.", "The layer's bands overlap only slightly, and the method makes gaps too narrow, so the real layer may have one.", "The crystal's own moments died in the free layer, whose moments come from a start with parallel spins.", "The shortest contact between the crystal's layers is Sr–Sr, which may be partly a chemical bond, unlike those in the van der Waals crystals of our tests.", "The remaining notes are on the crystal's structure and ground state.", "The magnetic order is undecided, since no order with opposed spins was tried. DFT often gives a metal weak moments that the real one lacks, so this one's may not be real."]}, "run_times": {"this_property": ["r²SCAN+rVV10 single point, 5 runs (7 atoms, 845 k-points, spin-polarised): 26 to 84 s each on 16 vCPUs (AMD EPYC), summing to 4.4 min.", "r²SCAN+rVV10 single point, 4 runs (7 atoms, 169 k-points, spin-polarised, cell with vacuum): 26 to 65 s each on 16 vCPUs (AMD EPYC), summing to 2.5 min.", "r²SCAN+rVV10 relaxation in a fixed cell, 3 runs (7 atoms, 169 k-points, spin-polarised, cell with vacuum): from 42 s (3 steps) to 84 s (5 steps) on 16 vCPUs (AMD EPYC), summing to 2.9 min.", "r²SCAN+rVV10 single point with band energies, 4 runs (7 atoms, 169 k-points, spin-polarised, cell with vacuum): from 32 s (bands at 51 k-points) to 37 s (bands at 12 k-points) on 16 vCPUs (AMD EPYC), summing to 2.3 min.", "Together these used 3.2 vCPU-hours."]}}